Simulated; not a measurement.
{"formula": "La2VRh3As4", "space_group": "P-4m2", "property": "Bader charges", "method": {"name": "r²SCAN, with Bader's analysis of the density", "program": "our DFT code", "known_error": "In our tests on over 100 crystals, our DFT code's and VASP's mean charges of an element differed by 0.01 e in the median, and by about 0.3 e at most, in perchlorates, where our DFT code's match a calculation with all the electrons."}, "notes": ["Sites are numbered by element in the order of the structure's list, and are given only where an element's atoms differ by 0.05 e or more.", "A Bader charge is not an oxidation state: in a salt it's usually smaller, and in an alloy it also counts how the atoms share the space.", "Our own script averages the atoms' charges, and gives any maximum of the density on a bond between two like atoms of a non-metal or metalloid to those atoms.", "Electrons between the atoms, as in an electride, count as an atom's unless the density has a maximum there.", "The remaining notes are on the crystal's structure and ground state.", "r²SCAN can give a metal moments that are too large, or that the real one lacks, and can choose the wrong order."], "structure": {"cell": {"a": 4.356, "c": 9.988}, "sites": [["La", "2g", 0, 0.5, 0.2608], ["V", "1a", 0, 0, 0], ["Rh", "1b", 0.5, 0.5, 0], ["Rh", "2g", 0, 0.5, 0.6134], ["As", "1c", 0.5, 0.5, 0.5], ["As", "1d", 0, 0, 0.5], ["As", "2g", 0, 0.5, 0.8669]], "relaxed_in": "r²SCAN", "starting_structure": "a calculated one from the Alexandria database"}, "values": {"mean_charges_e": {"La": 1.58, "V": 0.93, "Rh": -0.6, "As": -0.58}, "charges_of_unlike_sites_e": {"Rh1": -0.63, "Rh2": -0.58, "As1": -0.25, "As2": -0.25, "As3": -0.9}, "mean_basin_volumes_Å3": {"La": 21.2, "V": 12.8, "Rh": 19.0, "As": 19.4}}, "ground_state": {"method": "r²SCAN", "program": "our DFT code", "energy_above_hull_meV_per_atom": 41, "magnetic_order": "antiferromagnetic"}, "run_times": {"this_property": ["Our DFT code, r²SCAN single point with Bader charges (20 atoms, 256 k-points, spin-polarised): 59 s on 16 vCPUs (AMD EPYC)."]}}